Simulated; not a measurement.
{"material": "amorphous Hf₆₆Ba₂₃Zr₁₁ oxide", "family": "amorphous high-κ oxides", "design": {"base": "Hf", "second": "Ba", "second_percent": 23, "third": "Zr", "third_percent": 11, "fourth": null, "fourth_percent": 0, "nitrogen": 0}, "nominal_atomic_percent": {"Ba": 8.3, "Hf": 23.83, "O": 63.9, "Zr": 3.97}, "method": "One cell of this glass, which learned potentials quenched from the melt and DFT then relaxed. One cell's values scatter about the glass's. Springs kept the hot anions from pairing. So fast a quench leaves more disorder than a real glass has, and the composition may really crystallise or unmix. VASP then calculated the cells in r²SCAN+rVV10 at one k-point, without spin. A cell counts as relaxed if no force is over 0.15 eV/Å. A learned potential proposes how the ions follow a strain or a field, and directions in which it slides are pinned. That can leave one cell's modulus a fifth too high. The moduli are Voigt's averages, an upper bound. Neighbours are counted within 1.32 times the cation's usual distance to its three nearest anions, and their means are over the cations. The mean bond length averages each kind of bond's median. The formation energy is from the elements' crystals and molecules, whose runs had their own cutoff and k-meshes, with no correction. The electrons' responses are plain r²SCAN's. The spectrum is of independent electrons on a finer mesh, with the empty bands raised by HSE06's shift. Tauc's line is fitted where α is 30,000 to 200,000 per cm, and no gap is given where it ends well below the cells' lowest transitions. The index is at 633 nm, from ε∞ in a finite field, with that spectrum's dispersion.", "check_against_measurements": {"summary": "Against measurements on dense films and bulk glasses of oxides and oxynitrides, this method's mean error, and its root-mean-square error in a change, were: density 1% low and 5% (45 cases); Young's modulus 18% low and 21% (29 cases); index 1% high and 3% (34 cases); dielectric constant κ 3% low and 37% (76 cases); Tauc gap 13% low and 23% (31 cases, and 1 with no value). Over amorphous materials of all sorts, they were 1% high and 2% for 50 bond lengths, and 1% high and 13% for 53 coordination numbers. No formation energy or thermal conductivity was compared.", "properties": {"density": {"bar": "met", "least_change_taken_as_resolved": "12%"}, "Young's modulus": {"bar": "missed, with an error in a change of 21% (23% among films), against a bar of 11% and 64% for predicting no change", "least_change_taken_as_resolved": "26%"}, "refractive index": {"bar": "missed, with an error in a change of 4.1% among films, against a bar of 3.5% and 19% for predicting no change", "least_change_taken_as_resolved": "7%"}, "dielectric constant κ": {"bar": "missed, with an error in a change of 37% (45% among films), against a bar of 15% and 90% for predicting no change", "least_change_taken_as_resolved": "57%"}, "Tauc gap": {"bar": "missed, with an error in a change of 23%, against a bar of 9% and 39% for predicting no change", "least_change_taken_as_resolved": "26%"}, "mean bond length": {"bar": "missed, with an error in a change of 2.7% among films, against a bar of 2% and 22% for predicting no change", "least_change_taken_as_resolved": "4%"}, "mean coordination number": {"bar": "missed, with an error in a change of 13% (15% among films), against a bar of 10% and 69% for predicting no change", "least_change_taken_as_resolved": "17%"}}}, "atoms_in_the_cell": {"Ba": 8, "Hf": 24, "O": 64, "Zr": 4}, "density_g_per_cm3": 7.68, "youngs_modulus_gpa": 100.046, "mean_coordination": 6.389, "mean_bond_length_angstrom": 2.27, "formation_energy_ev_per_atom": -3.616, "static_dielectric_constant": 17.559, "refractive_index": 1.986, "tauc_gap_ev": 5.22, "bulk_modulus_gpa": 81.646, "shear_modulus_gpa": 38.605, "electronic_dielectric_constant": 3.833, "hse06_gap_between_levels_at_gamma_ev": 5.129, "failures": [], "structure_from_the_learned_potential": {"cubic_cell_side_angstrom": 11.395, "positions_angstrom": {"Ba": [[6.895, 8.328, 11.023], [10.229, 2.926, 3.192], [0.614, 2.941, 8.869], [8.058, 1.952, 6.639], [2.864, 10.146, 8.862], [1.48, 10.968, 3.905], [10.018, 10.061, 8.935], [10.084, 5.272, 0.536]], "Hf": [[1.369, 8.701, 0.651], [9.077, 5.435, 5.672], [5.883, 1.015, 10.348], [0.185, 8.305, 6.158], [6.115, 5.511, 6.545], [4.463, 3.713, 9.139], [4.82, 10.719, 5.189], [1.16, 6.702, 3.272], [2.674, 5.3, 11.216], [4.107, 4.573, 2.812], [8.541, 8.842, 6.002], [6.782, 8.313, 3.598], [9.87, 8.568, 2.513], [3.266, 7.893, 5.43], [4.74, 10.842, 1.526], [3.926, 2.27, 6.239], [3.092, 2.028, 0.602], [5.876, 8.526, 7.552], [11.229, 0.283, 0.629], [9.049, 1.841, 10.056], [4.01, 7.751, 2.404], [8.078, 5.431, 9.191], [0.977, 4.664, 5.824], [7.46, 5.3, 3.045]], "O": [[7.285, 1.142, 8.997], [7.073, 4.653, 4.953], [3.605, 5.474, 9.495], [6.503, 0.036, 2.732], [7.394, 1.896, 0.174], [7.909, 2.168, 3.907], [0.637, 5.325, 7.707], [3.331, 6.158, 3.823], [10.867, 2.072, 11.124], [3.924, 0.298, 11.069], [1.514, 6.684, 5.563], [1.546, 1.034, 1.421], [6.396, 4.167, 9.533], [10.478, 3.977, 5.862], [8.598, 9.27, 3.969], [11.095, 7.943, 4.106], [8.005, 4.698, 7.247], [9.884, 0.643, 2.138], [9.751, 6.667, 9.592], [10.266, 9.833, 6.238], [0.777, 5.105, 10.547], [1.854, 9.299, 5.874], [5.962, 3.813, 2.454], [5.017, 2.74, 10.96], [8.176, 7.203, 2.426], [4.27, 3.177, 4.312], [4.561, 1.526, 1.898], [6.629, 9.678, 5.581], [0.04, 9.848, 1.89], [4.771, 8.551, 4.236], [2.431, 6.706, 1.457], [9.171, 3.843, 9.753], [5.202, 9.199, 9.196], [9.36, 5.291, 3.739], [5.735, 6.479, 2.991], [3.959, 10.865, 3.418], [6.667, 6.687, 8.185], [9.328, 0.004, 10.997], [4.945, 4.019, 7.085], [11.332, 7.295, 1.611], [5.692, 1.192, 5.449], [1.678, 7.55, 10.453], [2.351, 8.406, 3.452], [4.22, 9.426, 6.658], [0.759, 10.233, 10.81], [2.714, 3.853, 1.57], [3.26, 9.292, 1.096], [4.239, 1.84, 8.286], [8.169, 4.155, 1.566], [7.408, 7.135, 5.317], [8.622, 9.543, 1.262], [7.825, 9.134, 7.839], [5.681, 8.906, 1.899], [3.233, 0.452, 5.874], [2.691, 3.236, 10.386], [9.978, 1.285, 8.414], [2.097, 3.151, 6.36], [0.814, 4.804, 3.786], [4.721, 5.286, 0.759], [6.363, 10.88, 0.146], [0.504, 8.35, 8.135], [9.791, 7.145, 6.433], [4.68, 6.923, 6.529], [7.486, 5.835, 11.09]], "Zr": [[6.483, 4.135, 0.3], [8.106, 0.066, 1.381], [0.331, 6.609, 9.172], [6.035, 1.955, 3.505]]}}, "structure_relaxed_by_dft": {"cubic_cell_side_angstrom": 11.355, "positions_angstrom": {"Ba": [[6.867, 8.294, 10.989], [10.222, 2.905, 3.146], [0.562, 2.975, 8.861], [8.09, 1.899, 6.589], [2.793, 9.993, 8.863], [1.438, 10.983, 3.903], [9.964, 10.016, 8.92], [10.052, 5.243, 0.541]], "Hf": [[1.352, 8.661, 0.677], [9.07, 5.39, 5.652], [5.8, 1.033, 10.212], [0.188, 8.286, 6.132], [6.12, 5.483, 6.498], [4.461, 3.745, 9.108], [4.782, 10.657, 5.157], [1.139, 6.673, 3.262], [2.677, 5.34, 11.168], [4.069, 4.547, 2.816], [8.512, 8.789, 5.986], [6.75, 8.296, 3.584], [9.821, 8.546, 2.509], [3.25, 7.846, 5.388], [4.694, 10.811, 1.488], [3.968, 2.239, 6.259], [3.066, 2.049, 0.578], [5.837, 8.475, 7.524], [11.172, 0.273, 0.631], [8.997, 1.841, 10.022], [4.008, 7.709, 2.369], [8.058, 5.413, 9.164], [1.004, 4.624, 5.816], [7.45, 5.283, 3.034]], "O": [[7.292, 1.111, 8.937], [7.102, 4.592, 4.93], [3.659, 5.533, 9.473], [6.441, 0.013, 2.728], [7.352, 1.932, 0.126], [7.88, 2.123, 3.831], [0.61, 5.34, 7.668], [3.326, 6.148, 3.806], [10.794, 2.102, 11.138], [3.862, 0.315, 11.011], [1.498, 6.651, 5.534], [1.531, 1.039, 1.418], [6.399, 4.124, 9.512], [10.468, 3.918, 5.83], [8.566, 9.246, 3.97], [11.051, 7.934, 4.091], [7.994, 4.671, 7.226], [9.844, 0.614, 2.159], [9.696, 6.691, 9.576], [10.222, 9.808, 6.227], [0.773, 5.112, 10.504], [1.852, 9.275, 5.815], [5.932, 3.805, 2.455], [4.975, 2.747, 10.935], [8.156, 7.188, 2.412], [4.25, 3.16, 4.333], [4.515, 1.535, 1.891], [6.596, 9.61, 5.551], [0.038, 9.824, 1.884], [4.744, 8.536, 4.198], [2.381, 6.701, 1.456], [9.193, 3.84, 9.675], [5.169, 9.135, 9.183], [9.366, 5.299, 3.709], [5.732, 6.46, 3.015], [3.901, 10.83, 3.396], [6.642, 6.64, 8.154], [9.29, 0.016, 10.971], [4.927, 4.01, 7.068], [11.262, 7.275, 1.597], [5.685, 1.169, 5.439], [1.711, 7.527, 10.419], [2.326, 8.361, 3.42], [4.194, 9.367, 6.634], [0.733, 10.188, 10.772], [2.685, 3.858, 1.55], [3.251, 9.258, 1.077], [4.386, 1.788, 8.326], [8.157, 4.099, 1.575], [7.399, 7.071, 5.304], [8.563, 9.531, 1.266], [7.781, 9.097, 7.816], [5.661, 8.878, 1.876], [3.224, 0.447, 5.879], [2.695, 3.273, 10.305], [9.977, 1.262, 8.398], [2.143, 3.147, 6.419], [0.866, 4.753, 3.777], [4.674, 5.329, 0.808], [6.31, 10.89, 0.115], [0.526, 8.354, 8.113], [9.779, 7.107, 6.404], [4.677, 6.879, 6.474], [7.46, 5.789, 11.07]], "Zr": [[6.468, 4.086, 0.322], [8.044, 0.095, 1.379], [0.318, 6.614, 9.145], [5.988, 1.94, 3.492]]}}, "run_times": ["melt and quench on the learned potential PET-MAD-S 1.6 (with VASP's single points, to correct its pressure), 6 runs (100 to 102 atoms): 7,140 to 11,306 s each on 4 vCPUs (AMD EPYC).", "r²SCAN+rVV10 relaxation in VASP, 6 runs (100 to 102 atoms): 528 to 1,411 s each on 16 vCPUs (AMD EPYC, Intel Xeon).", "r²SCAN response to a field in VASP, 4 runs (100 to 102 atoms): 1,309 to 3,400 s each on 16 vCPUs (AMD EPYC, Intel Xeon).", "r²SCAN+rVV10 force constants in VASP, 4 runs (100 to 102 atoms): 791 to 3,546 s each on 16 vCPUs (AMD EPYC, Intel Xeon).", "r²SCAN+rVV10 elastic constants in VASP, 6 runs (100 to 102 atoms): 1,140 to 2,977 s each on 16 vCPUs (AMD EPYC, Intel Xeon).", "HSE06 levels in VASP, 4 runs (100 to 102 atoms): 313 to 606 s each on 16 vCPUs (AMD EPYC, Intel Xeon).", "r²SCAN optical spectrum in VASP, 4 runs (100 to 102 atoms): 735 to 1,641 s each on 16 vCPUs (AMD EPYC, Intel Xeon)."]}